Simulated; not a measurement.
{"formula": "SrCu2GeSe4", "space_group": "Pmn2_1", "property": "band gap", "method": {"name": "HSE06, without phonons or spin–orbit coupling, but for the values that name the coupling", "program": "dft", "known_error": "In our tests on 80 compounds of Cu or Ag, HSE06 missed the measured gap by 0.35 eV on average, and was usually too narrow."}, "notes": ["Coordinates of k are in the reciprocal axes of the conventional cell."], "values": {"band_gap_eV": 1.69, "gap_type": "indirect", "valence_top_at": "zone-boundary point k = (0, 0.5, 0)", "conduction_bottom_at": "Γ", "least_direct_gap_eV": 1.73, "least_direct_gap_at": "Γ", "band_gap_with_spin_orbit_eV": 1.69}, "structure": {"cell": {"a": 9.042, "b": 6.474, "c": 6.635}, "sites": [["Sr", "2a", 0, 0.2899, 0], ["Cu", "4b", 0.2487, 0.6933, 0.0368], ["Ge", "2a", 0, 0.8033, 0.5138], ["Se", "2a", 0, 0.1627, 0.5624], ["Se", "2a", 0, 0.7834, 0.1539], ["Se", "4b", 0.2021, 0.6439, 0.6795]], "relaxed_in": "r²SCAN+rVV10", "starting_structure": "a calculated one from the Alexandria database"}, "ground_state": {"method": "r²SCAN+rVV10", "program": "dft", "energy_above_hull_meV_per_atom": 80, "band_gap_eV": 0.89, "magnetic_order": "none"}, "notes_on_the_results": {"notes": ["Spin–orbit coupling doesn't change the gap in r²SCAN on this structure, and so is taken not to change HSE06's.", "The remaining notes are on the crystal's structure and ground state.", "Another structure of this formula, one from the Materials Project in space group Ama2, lies 67 meV per atom below the crystal."]}, "run_times": {"this_property": ["HSE06 single point with band energies (16 atoms, 54 k-points, bands at 10 k-points): 2.7 min on 16 vCPUs (Intel Xeon).", "r²SCAN single point, 2 runs (16 atoms): 19 s (24 k-points) and 49 s (96 k-points) on 4 vCPUs (Intel Xeon).", "r²SCAN single point with band energies, 2 runs (16 atoms, 72 k-points): 41 s (bands at 24 k-points) and 55 s (bands at 90 k-points) on 16 vCPUs (Intel Xeon).", "r²SCAN single point with band energies (16 atoms, 72 k-points, bands at 8 k-points): 43 s on 4 vCPUs (Intel Xeon).", "r²SCAN+SOC single point with band energies (16 atoms, 36 k-points, with a search for the band edges over many further k-points): 4.0 min on 16 vCPUs (Intel Xeon).", "Together these used 2.3 vCPU-hours.", "Of these, the runs added for a study of the band edges with spin–orbit coupling (methods run: r²SCAN, r²SCAN+SOC) used 97 vCPU-minutes.", "A calculation may also rest on runs that weren't added for it."]}}